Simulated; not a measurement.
{"formula": "Cd3Se2S", "space_group": "Cc", "property": "refractive index and optical absorption", "method": {"name": "r²SCAN+rVV10 by independent particles, moved to HSE06's gap, without excitons, local fields, phonons or spin–orbit coupling", "program": "dft", "known_error": "In our tests on 54 crystals with direct gaps over 1.2 eV, it missed the refractive index measured below the gap by 3% on average, while Abbe numbers were about a quarter too high, and absorption near the edge was often only half the measured."}, "notes": ["The onsets share the error of HSE06's gap. In our tests on 150 semiconductors to which it gave 1 to 4 eV, HSE06 missed the measured gap by 0.3 eV on average, and was up to about 1 eV too narrow in ionic ones.", "The remaining notes are on the crystal's structure and ground state.", "The gap in r²SCAN+rVV10 is typically 20 to 30% too narrow, by our tests."], "caution": "Some of these results are doubtful; see the notes after them.", "structure": {"cell": {"a": 7.368, "b": 12.767, "c": 7.364, "beta": 109.43}, "sites": [["Cd", "4a", 0, 0.078, 0], ["Cd", "4a", 0.0026, 0.2439, 0.5122], ["Cd", "4a", 0.0157, 0.4164, 0.0129], ["Se", "4a", 0.3803, 0.084, 0.1331], ["Se", "4a", 0.3815, 0.2523, 0.6328], ["S", "4a", 0.381, 0.4186, 0.1337]], "relaxed_in": "r²SCAN+rVV10", "starting_structure": "a calculated one from the Alexandria database"}, "values": {"refractive_index_at_long_wavelengths": 2.43, "electronic_permittivity": 5.89, "refractive_index_at_589_nm": 2.65, "birefringence_at_long_wavelengths": 0.001, "birefringence_at_589_nm": 0.003, "abbe_number": null, "onset_of_direct_absorption_at_1_per_μm_eV": 1.72, "onset_above_band_gap_eV": 0.04, "onset_of_direct_absorption_at_10_per_μm_eV": 3.01, "direct_absorption_at_589_nm_per_μm": 4.9, "efficiency_of_an_ideal_solar_cell_0.5_μm_thick_by_direct_absorption_percent": 27.6}, "ground_state": {"method": "r²SCAN+rVV10", "program": "dft", "energy_above_hull_meV_per_atom": 3, "magnetic_order": "none"}, "notes_on_the_results": {"notes": ["Every transition is moved up by 0.53 eV, which makes the least direct gap 1.69 eV, as in HSE06. That is also its band gap.", "The transition across r²SCAN+rVV10's least direct gap, at Γ, is allowed: its Kane energy 2|p|²/m is 9.5 eV, as a mean over polarisations. That is summed over the 3 transitions within about 0.03 eV of the lowest.", "The polarisations' onsets lie close together: their spread, from where one reaches 1 per μm to where all do, is 0.02 eV.", "Up to 9 eV, the mean ε₂, smoothed, has peaks of 5.6 at 4.4 eV, 9.9 at 6.2 eV and 7.5 at 8.2 eV.", "Light of 589 nm lies above the direct gap, so the index there is the real part of a complex one, which we haven't tested and which can change fast with the wavelength. The mean index doesn't rise from 656 nm to 486, where it is 2.68 and 2.63, so it has no Abbe number.", "Sunlight (AM1.5G) offers 22.8 mA/cm² above the band gap of 1.69 eV, of which a film 500 nm thick on a mirror, with no reflection at its front, absorbs 21.6. With only the radiative loss of a perfect absorber with that gap, a film's efficiency would be 27.6%.", "Spin–orbit coupling, which is left out, narrows the band gap by 0.08 eV, and may move the onsets by as much."]}, "run_times": {"this_property": ["HSE06 single point with band energies (12 atoms, 60 k-points, bands at 1 k-point): 7.3 min on 16 vCPUs (AMD EPYC).", "r²SCAN+rVV10 single point with independent-particle optics, 2 runs (12 atoms, 60 k-points): 58 s (1 k-point for the optics, 19 empty bands) and 18 min (59 empty bands) on 4 vCPUs (AMD EPYC).", "Together these used 3.2 vCPU-hours."]}}